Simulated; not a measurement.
{"formula": "Zr2N2Se", "space_group": "P6_3/mmc", "property": "effective masses", "method": {"name": "r²SCAN without spin–orbit coupling or phonons, as the bare bands' conductivity masses, averaged over each edge's carriers at 300 K", "program": "The DFT code and BoltzTraP2 26.3.1"}, "notes": ["A carrier's mass is the harmonic mean over directions.", "The distance to the next band is the least at one k-point, among the states within 0.1 eV of the edge."], "caution": "Some of these results are doubtful; see the notes after them.", "structure": {"cell": {"a": 3.653, "c": 13.259}, "sites": [["Zr", "4f", "1/3", "2/3", 0.0982], ["N", "4f", "1/3", "2/3", 0.5658], ["Se", "2b", 0, 0, 0.25]], "relaxed_in": "r²SCAN", "starting_structure": "a calculated one from the Materials Project"}, "values": {"electron_mass_mₑ": 0.43, "electron_masses_by_direction_mₑ": {"in the ab plane": 0.35, "along c": 0.78}, "electron_density_of_states_mass_mₑ": 0.72, "effective_density_of_conduction_states_at_300_K_per_cm3": 1.5e+19, "conduction_bottom_at": "K", "distance_to_the_next_conduction_band_eV": 0.39, "hole_mass_mₑ": 0.49, "hole_masses_by_direction_mₑ": {"in the ab plane": 0.61, "along c": 0.36}, "hole_density_of_states_mass_mₑ": 0.49, "effective_density_of_valence_states_at_300_K_per_cm3": 8.6e+18, "valence_top_at": "Γ", "distance_to_the_next_valence_band_eV": 0.14}, "ground_state": {"method": "r²SCAN", "program": "dft", "energy_above_hull_meV_per_atom": 0, "magnetic_order": "none"}, "notes_on_the_results": {"notes": ["The gap of these bands, 0.67 eV, is well under HSE06's with spin–orbit coupling, 1.13, so their edges may be other states than the real ones, or have other shapes.", "The remaining notes are on the crystal's structure and ground state.", "Learned potentials relaxed some other structures of this formula and put them higher, and DFT didn't calculate them, so one may still be lower.", "At its size, the gap in r²SCAN is typically 20 to 40% too narrow, by our tests, and can be under half the real one."], "on_the_method": {"known_error": "These bands' gap is far from HSE06's, which our tests don't cover, and a light band's mass can then be off by a factor of two or more."}}, "run_times": {"this_property": ["r²SCAN single point with band energies, 4 runs (10 atoms, 243 k-points): from 6 s (bands at 17 k-points) to 11 s (bands at 94 k-points) on 4 vCPUs, summing to 32 s.", "r²SCAN single point with band energies, 2 runs (10 atoms, 243 k-points, bands at 320 k-points): 6 to 7 s each on 16 vCPUs (AMD EPYC).", "BoltzTraP2, band interpolation and Boltzmann transport (10 atoms, 7 bands, 205 irreducible k-points): 37 s on 4 vCPUs (AMD EPYC).", "Together these used 8.1 vCPU-minutes."]}}